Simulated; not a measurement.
{"formula": "NbNi2Rh6", "space_group": "C2/m", "property": "orbital make-up of the electronic states", "method": {"name": "r²SCAN, with Löwdin's projections of the states", "program": "our DFT code", "known_error": "In our tests on 61 crystals, our DFT code and VASP agreed within 0.05 eV on a centre and 1 point on a share nine times in ten, but another choice of orbitals often changes a share by 10 to 60% of itself, and typically moves a centre by 0.1 eV, or by 0.3 for an early metal's d and 0.7 for a metal's p."}, "notes": ["Our DFT code projects the states on free atoms' orbitals, made orthogonal by Löwdin's method, and our own script averages over energy, so counts and shares are approximate.", "A shell's centre is the mean energy of the middle 80% of its filled states, over all its element's atoms, and its marks are the means around their 10% and 90% points. Its count includes its share of the bonds, so a formally empty shell has one too.", "Energies are from the Fermi level, and states are counted down to −12 eV, or −17 for Nb 4d. A shell may have gaps between its marks, so its centre is a mean and needn't be a level. Weight in a distant band can pull a mark far out, and the centre too.", "Densities of states are of both spins, and are converged to about 5%, except beside narrow peaks and in dips. Those at the Fermi level are averaged over about 0.1 eV, so beside a steep edge they take in its tail.", "The rest of the states lies in shells that aren't named, such as most elements' outer s, or in no orbital, as between the atoms. Most metals' empty p shells aren't projected on, so their neighbours' counts and shares take in part of that weight.", "The remaining notes are on the crystal's structure and ground state.", "r²SCAN can give a metal moments that are too large, or that the real one lacks, and can choose the wrong order."], "caution": "The crystal's structure or ground state is in some doubt; see the notes after the results.", "values": {"filled_shells": {"Nb 4d": {"electrons_per_atom": 4.1, "centre_eV": -3.16, "lower_mark_eV": -5.3, "upper_mark_eV": -0.8}, "Ni 3d": {"electrons_per_atom": 8.7, "centre_eV": -1.9, "lower_mark_eV": -3.9, "upper_mark_eV": -0.5}, "Rh 4d": {"electrons_per_atom": 8.2, "centre_eV": -2.97, "lower_mark_eV": -5.2, "upper_mark_eV": -0.7}}, "states_at_the_fermi_level_per_eV_per_atom": 1.12, "mean_states_per_eV_per_atom_in_ranges_from_the_fermi_level": {"−1.5 to 0 eV": 1.5, "−0.3 to 0 eV": 1.28, "0 to 0.3 eV": 1.01, "0 to 1.5 eV": 0.76}, "shares_at_the_fermi_level_percent": {"Rh 4d": 65, "Ni 3d": 24, "Nb 4d": 4, "the rest": 7}, "states_at_the_fermi_level_per_eV_per_atom_of_its_element": {"Nb 4d": 0.43, "Ni 3d": 1.24, "Rh 4d": 1.09}}, "structure": {"cell": {"a": 8.391, "b": 3.79, "c": 7.985, "beta": 107.18}, "sites": [["Nb", "2a", 0, 0, 0], ["Ni", "4i", 0.327, 0, 0.774], ["Rh", "4i", 0.006, 0, 0.33], ["Rh", "4i", 0.3358, 0, 0.1153], ["Rh", "4i", 0.3348, 0, 0.4475]], "relaxed_in": "r²SCAN", "starting_structure": "a calculated one from the Alexandria database"}, "ground_state": {"method": "r²SCAN", "program": "our DFT code", "energy_above_hull_meV_per_atom": 75, "magnetic_order": "ferromagnetic", "kind_of_order_is_decided_in_this_method": false}, "notes_on_the_results": {"notes": ["Within 1.5 eV of the Fermi level the density of states, per eV and atom and averaged over about 0.1 eV, is highest (1.75) at −1.45 eV. Within 1.5 eV of the Fermi level it is lowest (0.54) at the upper end of that range.", "The remaining notes are on the crystal's structure and ground state.", "The magnetic order is undecided, since the lowest states are too close to rank with confidence."]}, "run_times": {"this_property": ["Our DFT code, r²SCAN single point with density of states (9 atoms, 500 k-points, 3,249-point k-mesh for the density of states, spin-polarised): 2.1 min on 16 vCPUs (AMD EPYC)."]}}